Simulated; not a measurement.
{"formula": "La2Ni2GeSi", "space_group": "P-6m2", "property": "surface energy and work function", "of": {"face": "(0 0 0 1)", "terminations": ["La, with NiSi at 2.15 Å beneath it as cut", "NiGe, with La at 2.20 Å beneath it as cut"]}, "method": {"name": "r²SCAN on a slab", "program": "dft", "known_error": "In our r²SCAN tests, work functions were 0.2 eV too low on average and up to 0.7 (37 faces of 16 crystals), and five elements' mean surface energies within 21% of measurement; compounds' are untested."}, "notes": ["The slab has no spin, so any moment that Ni would take up at the face is left out.", "The surface stress is rough: in our test on one face of a metal, it went from 0.8 to 1.9 N/m with the mesh and the thickness.", "The cut breaks 20.8 La–Ge (3.22 Å) and 20.8 La–Ni (3.22 Å) bonds per nm², for the two new faces together.", "The slab's two sides differ, so its energy and stress are their means, and any pair of numbers is in the order of the terminations.", "The slab is bare and stoichiometric. A learned potential (PET-OMat) chose its cut and starting positions, from which r²SCAN relaxed it, with its middle held. A reconstruction may have been missed, and no other thickness was tried."], "structure": {"cell": {"a": 4.085, "c": 8.692}, "sites": [["La", "2g", 0, 0, 0.2475], ["Ni", "1c", "1/3", "2/3", 0], ["Ni", "1f", "2/3", "1/3", 0.5], ["Ge", "1d", "1/3", "2/3", 0.5], ["Si", "1e", "2/3", "1/3", 0]], "relaxed_in": "r²SCAN", "starting_structure": "a calculated one from the Open Quantum Materials Database", "slab": {"atoms": 12, "thickness_A": 17.4, "surface_cell": {"a": 4.08, "b": 4.08, "gamma": 120.0}}}, "values": {"mean_surface_energy_J_per_m2": 1.43, "work_function_eV": [3.2, 4.95], "mean_tensile_surface_stress_averaged_over_directions_N_per_m": 0.7, "outer_atoms_move_out_from_slab_middle_A": [{"La": -0.27}, {"Ni": -0.07, "Ge": -0.01}]}, "ground_state": {"method": "r²SCAN", "program": "dft", "energy_above_hull_meV_per_atom": 46, "magnetic_order": "none"}, "notes_on_the_results": {"notes": ["Another cut of this face gives 1.4 J/m², as the mean of its two sides."]}, "run_times": {"this_property": ["The learned potential PET-OMat, first guess at the structure, which DFT may not use (6 atoms): 13 s on 4 vCPUs (AMD EPYC).", "The learned potential PET-OMat, screening and relaxations of candidate slabs, 3 runs (at most 112 atoms): from 27 s (1 face) to 3.7 min (13 faces) on 16 vCPUs (AMD EPYC), summing to 5.0 min.", "r²SCAN relaxation in a fixed cell, 5 runs (cell with vacuum): from 20 s (12 atoms, 81 k-points, 5 steps) to 3.2 min (24 atoms, 54 k-points, 5 steps) on 16 vCPUs (Intel Xeon), summing to 8.8 min.", "r²SCAN single point, 5 runs: from 55 s (12 atoms, 896 k-points) to 1.9 min (24 atoms, 98 k-points, cell with vacuum) on 16 vCPUs (Intel Xeon), summing to 7.4 min.", "r²SCAN single point, 4 runs: from 26 s (6 atoms, 1,568 k-points) to 3.0 min (6 atoms, 1,680 k-points) on 4 vCPUs (Intel Xeon), summing to 6.1 min.", "Together these used 6.1 vCPU-hours.", "These runs were for 5 cuts of its faces together."]}}